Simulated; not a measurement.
{"formula": "Ba2PbCeO6", "space_group": "P2_1/c", "property": "orbital make-up of the electronic states", "method": {"name": "r²SCAN, with Löwdin's projections of the states", "program": "our DFT code", "known_error": "In our tests on 61 crystals, our DFT code and VASP agreed within 0.05 eV on a centre and 1 point on a share nine times in ten, but another choice of orbitals often changes a share by 10 to 60% of itself, and typically moves a centre by 0.1 eV, or by 0.3 for an early metal's d and 0.7 for a metal's p."}, "notes": ["Our DFT code projects the states on free atoms' orbitals, made orthogonal by Löwdin's method, and our own script averages over energy, so counts and shares are approximate.", "A shell's centre is the mean energy of the middle 80% of its filled states, over all its element's atoms, and its marks are the means around their 10% and 90% points. Its count includes its share of the bonds, so a formally empty shell has one too.", "What a shell has below the lowest energy that is counted, as in the 2s bands of N, O and F, is left out, so its count can be short.", "Energies are from the valence-band top, and states are counted down to −12 eV, or −17 for Ba 5p and Pb 6s. A shell may have gaps between its marks, so its centre is a mean and needn't be a level. Weight in a distant band can pull a mark far out, and the centre too.", "The shares of the highest filled and the lowest empty state are means over any states that are degenerate with them. Those within 0.3 eV can differ, since a flatter band nearby can outweigh that state.", "The rest of the states lies in shells that aren't named, such as most elements' outer s, or in no orbital, as between the atoms. Most metals' empty p shells aren't projected on, so their neighbours' counts and shares take in part of that weight.", "The empty d shell of Ba is projected on for the shares, and not for the counts.", "The d shells of Ba and Ce are wide enough to take in part of the neighbours' states, so their weight in the filled states can be too high.", "These states are calculated without spin–orbit coupling, which would split Ba 5p, Ce 4f and Pb 6p.", "The remaining notes are on the crystal's structure and ground state.", "The gap in r²SCAN is typically 20 to 30% too narrow, by our tests.", "With spin–orbit coupling a gap in r²SCAN is usually too narrow, so it needn't be nearer the real one than the gap without."], "values": {"filled_shells": {"Ba 5p": {"electrons_per_atom": 5.9, "centre_eV": -10.7, "lower_mark_eV": -10.9, "upper_mark_eV": -10.3}, "Pb 6s": {"electrons_per_atom": 1.0, "centre_eV": -6.41, "lower_mark_eV": -9.1, "upper_mark_eV": -5.9}, "Pb 6p": {"electrons_per_atom": 0.9, "centre_eV": -2.96, "lower_mark_eV": -4.0, "upper_mark_eV": -1.8}, "Ce 5d": {"electrons_per_atom": 1.6, "centre_eV": -2.28, "lower_mark_eV": -5.4, "upper_mark_eV": -1.3}, "Ce 4f": {"electrons_per_atom": 0.9, "centre_eV": -1.04, "lower_mark_eV": -2.3, "upper_mark_eV": -0.3}, "O 2p": {"electrons_per_atom": 5.0, "centre_eV": -1.42, "lower_mark_eV": -3.3, "upper_mark_eV": -0.4}}, "shares_within_0.3_eV_of_the_valence_band_top_percent": {"O 2p": 87, "Ce 4f": 5, "Ba 5d": 1, "the rest": 7}, "shares_within_0.3_eV_of_the_conduction_band_bottom_percent": {"Ce 4f": 87, "Pb 6s": 5, "O 2p": 5, "Ce 5d": 1, "the rest": 2}, "shares_of_the_highest_filled_state_percent": {"O 2p": 82, "Ce 4f": 8, "Ba 5d": 1, "the rest": 9}, "shares_of_the_lowest_empty_state_percent": {"Ce 4f": 86, "Pb 6s": 6, "O 2p": 5, "the rest": 2}}, "structure": {"cell": {"a": 6.179, "b": 6.14, "c": 10.634, "beta": 125.38}, "sites": [["Ba", "4e", 0.2441, 0.0107, 0.7491], ["Pb", "2a", 0, 0, 0], ["Ce", "2d", 0.5, 0, 0.5], ["O", "4e", 0.1975, 0.2371, 0.4655], ["O", "4e", 0.2264, 0.7332, 0.4651], ["O", "4e", 0.3118, 0.0064, 0.2471]], "relaxed_in": "r²SCAN", "starting_structure": "a calculated one from the Alexandria database"}, "ground_state": {"method": "r²SCAN", "program": "our DFT code", "energy_above_hull_meV_per_atom": 0, "magnetic_order": "none"}, "notes_on_the_results": {"notes": ["The highest energy at which Ba 5p holds most of the states is −10.52 eV, and the next band begins 3.60 eV above that."]}, "run_times": {"this_property": ["Our DFT code, r²SCAN single point with density of states, 2 runs (20 atoms, 48 k-points, 567-point k-mesh for the density of states): 88 to 92 s each on 16 vCPUs (Intel Xeon).", "Of these, the runs added for the analysis of the shells (methods run: r²SCAN) used 23 vCPU-minutes.", "Of these, the runs added for the analysis of the band edges (methods run: r²SCAN) used 25 vCPU-minutes.", "A calculation may also rest on runs that weren't added for it."]}}